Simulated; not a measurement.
{"formula": "Mo5NiIr4", "space_group": "P4/mmm", "property": "plasma frequency and Fermi velocity", "method": {"name": "r²SCAN", "program": "The DFT code and BoltzTraP2 26.3.1", "known_error": "In our tests on 28 metals, its plasma frequencies missed the measured ones by 13% in the median and were mostly too high, most of all in the magnets Fe and FeSn, at 1.7 and 2.6 times the measured."}, "notes": ["BoltzTraP2 interpolated the bands from 2380 irreducible k-points. The sums over the Fermi surface are at 300 K, without spin–orbit coupling. The plasma frequency is Drude's, unscreened. All electrons are taken to have one mean free path λ, which isn't calculated. Correlations that make electrons heavier are left out.", "These are the figures of the magnetic order that is given, and can change much with that order."], "caution": "The crystal's structure or ground state is in some doubt; see the notes after the results.", "structure": {"cell": {"a": 2.735, "c": 19.29}, "sites": [["Mo", "1a", 0, 0, 0], ["Mo", "2g", 0, 0, 0.203], ["Mo", "2g", 0, 0, 0.4059], ["Ni", "1d", 0.5, 0.5, 0.5], ["Ir", "2h", 0.5, 0.5, 0.1016], ["Ir", "2h", 0.5, 0.5, 0.3047]], "relaxed_in": "r²SCAN", "starting_structure": "a calculated one from the Alexandria database"}, "values": {"plasma_frequency_eV": 6.23, "rms_fermi_velocity_1e5_m_per_s": 5.84, "resistivity_times_mean_free_path_1e-16_ohm_m2": 8.34, "lowest_plasma_frequency_eV": 4.22, "highest_plasma_frequency_eV": 7.03, "resistivity_times_mean_free_path_along_best_axis_1e-16_ohm_m2": 6.57, "resistivity_times_mean_free_path_along_worst_axis_1e-16_ohm_m2": 18.0, "spin_polarisation_of_current_percent": 6}, "ground_state": {"method": "r²SCAN", "program": "dft", "energy_above_hull_meV_per_atom": 55, "magnetic_order": "ferromagnetic", "kind_of_order_is_decided_in_this_method": false}, "notes_on_the_results": {"notes": ["The plasma frequency is 7.03 eV in the ab plane and 4.22 along c, with a root mean square of 6.23.", "The resistivity times λ is 6.57 × 10⁻¹⁶ Ω m² in the ab plane and 18.0 along c, with a harmonic mean of 8.34.", "The mean plasma frequency is 4.54 eV for the majority spin and 4.27 eV for the minority spin, which add in squares. In these sums the two spins have 0.36 and 0.27 states per eV and atom, with root-mean-square velocities of 5.62 and 6.13 × 10⁵ m/s. With one relaxation time, the current's spin polarisation is 6%, in favour of the majority spin.", "The remaining notes are on the crystal's structure and ground state.", "The magnetic order is undecided, since the lowest states are too close to rank with confidence. DFT often gives a metal weak moments that the real one lacks, so this one's may not be real."]}, "run_times": {"this_property": ["r²SCAN single point with band energies, 15 runs (10 atoms, 676 k-points, spin-polarised): from 15 s (bands at 324 k-points) to 72 s (bands at 380 k-points) on 16 vCPUs, summing to 7.9 min.", "BoltzTraP2, band interpolation and Boltzmann transport, 5 runs (10 atoms): from 23 s (34 bands, 77 irreducible k-points) to 85 s (35 bands, 2,380 irreducible k-points) on 4 vCPUs (Intel Xeon), summing to 4.0 min.", "Together these used 2.4 vCPU-hours."]}}